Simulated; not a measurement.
{"formula": "Mg4Pt3Au", "space_group": "R-3m", "property": "relaxed structure and formation energy", "method": {"name": "r²SCAN", "program": "our DFT code", "known_error": "On alloys and other crystals with few anions or none in our tests, it missed measured formation enthalpies by 0.05 eV per atom and volumes by 1.5% on average. Its competing phases and elements may have used any of our builds. Put on one zero, their energies agreed within 0.13 meV per atom in nine of ten, but about one magnetic run in fifty ended in another state."}, "notes": ["A learned potential took the relaxation's first steps, and DFT finished it. No distortion of lower symmetry was looked for, except any that an order of spins or orbitals brings, so the crystal may be unstable against one.", "The values with spin–orbit coupling rest on a further run, with no atom moved. All the others leave it out. In our tests on six compounds, our DFT code and VASP differed by 0.01 eV per atom on average in the coupling's effect on the formation energy.", "The hull is built from a list of measured and predicted phases of these elements, in the same method. Most of those were relaxed by a learned potential and then loosely by DFT, which in a few left the potential's cell as it was.", "In our tests the cohesive energies of 22 transition metals missed by 0.4 eV per atom on average, and a compound carries its elements' errors in proportion.", "The states at the Fermi level are averaged over about 0.1 eV.", "A label such as Mg1 counts that element's sites, in the structure's order.", "The formation energy is relative to hcp Mg, fcc Pt and fcc Au."], "caution": "Some of these results are doubtful; see the notes after them.", "values": {"formation_energy_eV_per_atom": -0.803, "energy_above_hull_meV_per_atom": 33, "cohesive_energy_eV_per_atom": 4.22, "band_gap_eV": 0.0, "states_at_fermi_level_per_eV_per_atom": 0.32, "unenhanced_sommerfeld_coefficient_mJ_per_K2_per_mol_of_atoms": 0.76, "density_g_per_cm3": 11.44, "volume_Å3_per_atom": 15.96, "magnetic_order": "none", "formation_energy_with_spin_orbit_eV_per_atom": -0.77, "band_gap_with_spin_orbit_eV": 0.0, "states_at_fermi_level_with_spin_orbit_per_eV_per_atom": 0.34, "dimensions_of_bonding": 3, "is_polar": false, "nearest_neighbours_Å": {"Mg–Pt": 2.71, "Mg–Au": 2.76}, "neighbours": {"Mg1": "5 Pt (1 at 2.71, 3 at 2.73 and 1 at 2.79 Å), 3 Au at 2.76 Å and 6 Mg (3 at 3.17 and 3 at 3.22 Å)", "Mg2": "7 Pt (1 at 2.71, 3 at 2.73 and 3 at 2.76 Å), 1 Au at 2.79 Å and 6 Mg (3 at 3.13 and 3 at 3.17 Å)", "Pt1": "8 Mg (2 at 2.71 and 6 at 2.73 Å) and 6 Pt at 3.17 Å", "Pt2": "8 Mg at 2.71 to 2.79 Å, 3 Pt at 3.17 Å and 3 Au at 3.17 Å", "Au": "8 Mg (6 at 2.76 and 2 at 2.79 Å) and 6 Pt at 3.17 Å"}, "lowest_mixture_of_other_formulas": [{"formula": "MgPt", "space_group": "P4/mmm", "share_of_atoms": 0.75, "formation_energy_eV_per_atom": -0.912, "structure_is_by_analogy": true}, {"formula": "MgAu", "space_group": "Pm-3m", "share_of_atoms": 0.25, "formation_energy_eV_per_atom": -0.61, "structure_is_from": "the Materials Project"}], "energy_above_that_mixture_meV_per_atom": 33}, "structure": {"cell": {"a": 4.485, "c": 21.99}, "sites": [["Mg", "6c", 0, 0, 0.1232], ["Mg", "6c", 0, 0, 0.3733], ["Pt", "3a", 0, 0, 0], ["Pt", "6c", 0, 0, 0.2501], ["Au", "3b", 0, 0, 0.5]], "relaxed_in": "r²SCAN", "before_relaxation": {"source": "a calculated one from the Alexandria database", "space_group": "R-3m", "cell": {"a": 4.534, "c": 22.141}, "sites": [["Mg", "6c", 0, 0, 0.1231], ["Mg", "6c", 0, 0, 0.3732], ["Pt", "3a", 0, 0, 0], ["Pt", "6c", 0, 0, 0.2501], ["Au", "3b", 0, 0, 0.5]]}}, "notes_on_the_results": {"notes": ["Another structure of this formula, one built by analogy with a form of Pt₃AuZn₄, in space group P4/mmm, lies 26 meV per atom below the crystal. That structure has a formation energy of −0.830 eV per atom and 15.9 Å³ per atom, and is listed with 8 atoms in its primitive cell. On its own mesh of k-points, that structure's gap is zero in r²SCAN.", "No lower state came from starting with parallel spins."]}, "run_times": {"relaxation_and_ground_state": ["The learned potential PET-MAD, first guess at the structure, which DFT may not use (8 atoms): 13 s on 4 vCPUs (AMD EPYC).", "Our DFT code, r²SCAN single point, 5 runs (8 atoms): from 10 s (256 k-points, light settings) to 21 s (864 k-points) on 4 vCPUs (Intel Xeon), summing to 77 s.", "Our DFT code, r²SCAN relaxation (8 atoms, 338 k-points, 4 steps): 21 s on 4 vCPUs (Intel Xeon).", "Our DFT code, r²SCAN relaxation (8 atoms, 864 k-points, 4 steps): 7 s on 16 vCPUs (AMD EPYC).", "Our DFT code, r²SCAN single point with band energies (8 atoms, 392 k-points, bands at 180 k-points): 9 s on 16 vCPUs (Intel Xeon).", "Our DFT code, r²SCAN single point with density of states (8 atoms, 196 k-points, 1,568-point k-mesh for the density of states): 17 s on 4 vCPUs (Intel Xeon).", "Our DFT code, r²SCAN+SOC single point with density of states (8 atoms, 196 k-points, 1,568-point k-mesh for the density of states): 12 s on 16 vCPUs (AMD EPYC).", "Together these used 16 vCPU-minutes."]}}